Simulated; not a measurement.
{"formula": "V3Sn", "space_group": "Pm-3n", "property": "the formation energy and the cohesive energy", "method": {"name": "the RPA on formation and cohesion, starting from the crystal as relaxed in r²SCAN", "program": "VASP 6.6.1", "as_run": ["VASP calculated the energy by the RPA, with exact exchange, on r²SCAN's orbitals, for the structure that r²SCAN relaxed, and moved no atom."], "in_general": "Exact exchange plus correlation in the random-phase approximation (RPA), on r²SCAN's orbitals, for the relaxed crystal, its elements and most free atoms, without vibrations. It takes metals and magnets. In our tests it missed 41 measured formation enthalpies by 0.05 eV per atom on average, and r²SCAN by 0.07. Twelve light insulators' cohesive energies were 0.1 to 0.4 eV per atom below the measurements in Goldzak et al. (2022). VASP gives the exchange and correlation energies. In a second check, our DFT code repeats them for the crystal and most elements, but no free atom. Our own scripts combine and extrapolate runs with several cutoffs, k-meshes, boxes and frozen cores.", "caveats": ["In our two tests on magnetic alloys the RPA was no surer than r²SCAN: both came within 0.02 eV per atom of CoPt's measured formation enthalpy, and bound FePt about 0.1 too strongly.", "The error is judged from the changes with the k-mesh and from tests against a second program. It leaves out the RPA's own error."]}, "notes": ["VASP calculated the energy by the RPA, with exact exchange, on r²SCAN's orbitals, for the structure that r²SCAN relaxed, and moved no atom.", "In our two tests on magnetic alloys the RPA was no surer than r²SCAN: both came within 0.02 eV per atom of CoPt's measured formation enthalpy, and bound FePt about 0.1 too strongly.", "The exact exchange has a correction for the frozen outer core of Sn, from separate runs with and without those shells in the valence.", "The error is judged from the changes with the k-mesh and from tests against a second program. It leaves out the RPA's own error. The calculations went as far as 64 k-points for V₃Sn, with reduced cutoffs on the finest mesh."], "values": {"formation_energy_by_the_RPA_in_eV_per_atom": null, "cohesive_energy_by_the_RPA_in_eV_per_atom": null}, "structure": {"cell": {"a": 5.026}, "sites": [["V", "6c", 0.25, 0, 0.5], ["Sn", "2a", 0, 0, 0]], "relaxed_in": "r²SCAN", "starting_structure": "a measured one from the Crystallography Open Database"}, "notes_on_the_results": {"notes": ["Formation energy by the RPA: −1.76 ± 0.05 eV per atom, from bcc V (space group Im-3m) and white Sn (space group I4_1/amd), whose energies were found beforehand. Solid V and Sn are as r²SCAN+rVV10 relaxed them.", "This result is too unsure to count as a result, since V₃Sn's electrons didn't settle in the same state in all of its runs.", "r²SCAN itself gives a formation energy of −0.147 eV per atom, from grey Sn (space group Fd-3m). From the RPA's forms of the elements it would give about −0.18.", "There is no cohesive energy by the RPA, since this set-up has no energy for a free atom of V. r²SCAN itself gives a cohesive energy of 4.47 eV per atom.", "V₃Sn was run with spin, in the magnetic order that it was relaxed in, and r²SCAN's orbitals give it up to 1.4 μB on an atom."]}, "run_times": {"this_calculation": ["Choice of k-meshes: 1 s on 4 vCPUs (AMD EPYC).", "VASP, r²SCAN ground state, 2 runs (8 atoms, spin-polarised): 3.1 min (2×2×2 k-mesh) and 25 min (12×12×12 k-mesh) on 16 vCPUs (AMD EPYC).", "VASP, RPA@r²SCAN total energy with its ground state (8 atoms, 2×2×2 k-mesh, 460 eV cutoff, all bands, 307 eV response cutoff, spin-polarised): 29 min on 32 vCPUs (AMD EPYC).", "VASP, EXX@r²SCAN energy with its ground state, 2 runs (8 atoms, 2×2×2 k-mesh, spin-polarised): 77 s to 9.2 min each on 16 vCPUs (AMD EPYC).", "VASP, RPA@r²SCAN total energy at reduced cutoffs with its ground state (8 atoms, 2×2×2 k-mesh, 380 eV cutoff, bands to 220 eV, 150 eV response cutoff, spin-polarised): 9.4 min on 16 vCPUs (AMD EPYC).", "VASP, RPA@r²SCAN total energy at reduced cutoffs with its ground state, 2 runs (8 atoms, 380 eV cutoff, bands to 220 eV, 150 eV response cutoff, spin-polarised): 20 min (3×3×3 k-mesh) and 65 min (4×4×4 k-mesh) on 32 vCPUs (AMD EPYC).", "Together these used 74 vCPU-hours."]}}